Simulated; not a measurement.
{"subject": "Diffusion of Ni along the Σ9 (114)[1-10] symmetric tilt boundary of Cu (fcc)", "series": ["Solutes and the host's own atoms diffusing along the Σ9 (114)[1-10] symmetric tilt boundary of Cu (fcc), in which the moving element changes", "Diffusion of Ni along grain boundaries of Cu (fcc), in which the boundary changes", "Diffusion of Ni along the Σ9 (114)[1-10] symmetric tilt boundary of metals, in which the host changes"], "method": "Plane-wave PAW r²SCAN, at a cutoff of 480 eV, with no spin–orbit coupling, zero-point energy, tunnelling or entropy. The periodic cell has 216 sites and one defect, 10.1 Å from its images. Its size is fixed, as are the atoms at its second boundary, 11.5 Å away. The perfect crystal's cell has 108 sites, and meshes that are about as dense. A learned potential proposed the defect's forms and the hops between them, some of several atoms at once, within about 4.5 Å of the boundary. An optimiser of ours then relaxed on r²SCAN's forces the forms that might be lowest, and the forms and saddles of the lowest routes, aiming at 0.03 eV/Å, on 4 k-points and with a Gaussian smearing of 0.25 eV. It passed by those of the host's hops that the potential, corrected by the case's DFT results, put about 0.3 eV or more under their route's top. Hops in which atoms pass from site to site in a ring round the cell were left out. Each relaxed hop was traced from end to end, in steps that move no atom by more than about 1 Å, so a short one may have no points but its ends and its top. No frequencies were calculated. Each energy is a single point on 24 k-points, with a search for lower electronic states, extrapolated from a smearing of 0.15 eV. There the program solves a few k-points and interpolates to the rest, and the search's trials take a coarser mesh. The other methods are such single points on r²SCAN's deciding structures, on 24 k-points, scaled to their own volume of Cu: PBEsol (360 eV, lengths × 0.9964) and RPBE (360 eV, lengths × 1.0269). Lengths, charges and moments are r²SCAN's. A route is a chain of hops that carries Ni on without end, at least partly along the named direction, and its migration barrier is its highest point over that defect's lowest form. A guest and its vacancy or extra atom travel together, within about half the cell's width, so routes on which they part are left out. Each activation energy counts from the lowest state in its own cell, so where the boundary binds the mover it can have a higher one than the crystal and still carry more. An activation energy adds the cost of forming that defect from the lowest state of Ni in the same cell, with the host's atoms taken from or given to the perfect crystal.", "known_errors": "In random cases without a gap, a second search, twice as hard and on another potential, changed the easiest direction's value by 0.03 eV on average (2% of the mean value), and by over 0.1 eV in 4 of 32, and the other direction's by 0.02 eV on average (1% of the mean value), and by over 0.1 eV in 3 of 32. In tests, mostly of metals' grain boundaries, a new search in a cell of about twice the area changed the easiest direction's value by 0.15 eV on average (8% of the mean value), and by over 0.1 eV in 7 of 12, and the other direction's by 0.13 eV on average (6% of the mean value), and by over 0.1 eV in 3 of 11. One ordered boundary or interface at 0 K isn't a real one, which is more disordered and has many routes.", "lab_check": "This sort missed its lab check, of activation energies in metals. Differences between guests in one metal were off by 0.41 eV, or 148% of their measured size. Differences between metals' self-diffusion were off by 0.50 eV, or 54% of their measured size. Most guests' measurements are of the triple product, which includes segregation, and were compared with the route's top over the guest in the perfect crystal. The median of three of our higher-energy boundaries stood for a polycrystal. Each was taken in its easiest direction, though a real polycrystal needs the harder ones too.", "clean_boundary": {"method": "r²SCAN", "crystal": "fcc", "sigma": 9, "disorientation_deg": 38.94, "energy_J_m2": 0.664, "excess_volume_A": 0.12, "work_of_separation_J_m2": 3.12, "roomiest_hole_radius_A": 1.9, "roomiest_hole_radius_in_the_bulk_A": 1.79, "repeat_in_coincidence_cells": 1, "found_by": "A search of 12,279 trials on interatomic potentials, ranked by the learned PET-MAD, varied the grains' slide, the boundary's number of atoms and its repeat, at the crystal's composition. r²SCAN relaxed the lowest candidates, and this is the lowest of those that ended soundly, or the simplest that ties with it."}, "in_the_perfect_crystal": [{"defect": "Ni on a site", "searched": {"PET-MAD": {"starts": 5, "forms": 1}, "r²SCAN": {"forms": 1}}, "forms": [{"form": "A", "Ni": {"neighbours_A": {"Cu": [2.51, 2.51, 2.51, 2.51, 2.52, 2.52, 2.52, 2.52, 2.52, 2.52, 2.52, 2.52]}, "next_atom_beyond_those_A": 3.57, "Voronoi_volume_A3": 11.3, "from_the_nearest_Cu_site_A": 0.0, "Bader_charge_e": -0.08, "moment_muB": -0.0}, "over_the_lowest_form_eV": {"r²SCAN": 0.0}}], "lowest_form_over_the_lowest_state_of_Ni_here_eV": {"r²SCAN": 0.0, "PBEsol": 0.0, "RPBE": 0.0}}, {"defect": "Ni in place of Cu, with one Cu vacancy", "searched": {"PET-MAD": {"starts": 20, "forms": 6, "paths": 10}, "r²SCAN": {"forms": 6, "paths": 2}}, "forms": [{"form": "A", "Ni": {"neighbours_A": {"Cu": [2.51, 2.51, 2.51, 2.51, 2.51, 2.51, 2.51, 2.51, 2.52, 2.52, 2.52, 2.52]}, "next_atom_beyond_those_A": 3.57, "Voronoi_volume_A3": 11.2, "from_the_nearest_Cu_site_A": 0.01, "Bader_charge_e": -0.09, "moment_muB": 0.0}, "emptiest_Cu_site_before_it_was_emptied": {"neighbours_A": {"Cu": [2.53, 2.53, 2.53, 2.53, 2.53, 2.53, 2.53, 2.53, 2.53, 2.53, 2.53, 2.53]}, "next_atom_beyond_those_A": 3.58, "Voronoi_volume_A3": 11.4}, "nearest_atom_to_that_site_now_A": 2.49, "Ni_to_that_A": 3.57, "over_the_lowest_form_eV": {"r²SCAN": 0.0}}, {"form": "B", "Ni": {"neighbours_A": {"Cu": [2.51, 2.51, 2.51, 2.51, 2.51, 2.51, 2.52, 2.52, 2.52, 2.52, 2.52, 2.54]}, "next_atom_beyond_those_A": 3.57, "Voronoi_volume_A3": 11.3, "from_the_nearest_Cu_site_A": 0.0, "Bader_charge_e": -0.08, "moment_muB": 0.0}, "emptiest_Cu_site_before_it_was_emptied": {"neighbours_A": {"Cu": [2.53, 2.53, 2.53, 2.53, 2.53, 2.53, 2.53, 2.53, 2.53, 2.53, 2.53, 2.53]}, "next_atom_beyond_those_A": 3.58, "Voronoi_volume_A3": 11.4}, "nearest_atom_to_that_site_now_A": 2.49, "Ni_to_that_A": 5.06, "over_the_lowest_form_eV": {"r²SCAN": 0.04}}, {"form": "C", "Ni": {"neighbours_A": {"Cu": [2.49, 2.49, 2.49, 2.49, 2.51, 2.51, 2.51, 2.51, 2.51, 2.51, 2.51]}, "next_atom_beyond_those_A": 3.56, "Voronoi_volume_A3": 11.9, "from_the_nearest_Cu_site_A": 0.0, "Bader_charge_e": -0.08, "moment_muB": -0.0}, "emptiest_Cu_site_before_it_was_emptied": {"neighbours_A": {"Cu": [2.53, 2.53, 2.53, 2.53, 2.53, 2.53, 2.53, 2.53, 2.53, 2.53, 2.53, 2.53]}, "next_atom_beyond_those_A": 3.58, "Voronoi_volume_A3": 11.4}, "nearest_atom_to_that_site_now_A": 2.48, "Ni_to_that_A": 2.53, "over_the_lowest_form_eV": {"r²SCAN": 0.09}}], "lowest_form_over_the_lowest_state_of_Ni_here_eV": {"r²SCAN": 1.14, "PBEsol": 1.24, "RPBE": 0.99}, "main_hops": [{"hop": 1, "between_forms": ["C", "C"], "atoms_that_move_A": [["Ni", 2.52]], "Ni_at_the_top": {"neighbours_A": {"Cu": [2.33, 2.33, 2.33, 2.33, 2.69, 2.7, 2.7, 2.7]}, "next_atom_beyond_those_A": 3.3, "Voronoi_volume_A3": 14.2, "Bader_charge_e": 0.02, "moment_muB": -0.0}, "top_over_its_two_ends_eV": {"r²SCAN": [1.05, 1.05]}, "top_over_the_lowest_form_eV": {"r²SCAN": 1.14}}], "lowest_route_in_any_direction": {"hops_in_a_repeat": 5, "repeat_A": 2.53, "highest_hop": 1, "migration_barrier_eV": {"r²SCAN": 1.14, "PBEsol": 1.14, "RPBE": 0.99}}}, {"defect": "Ni as an interstitial, or on a site beside an interstitial Cu atom", "not_calculated": "The learned potential put this defect's forms, and any routes that it found, over 1 eV above another's."}], "at_the_boundary": [{"defect": "Ni on a site", "searched": {"PET-MAD": {"starts": 27, "forms": 11}, "r²SCAN": {"forms": 11}}, "forms": [{"form": "A", "Ni": {"height_A": 4.22, "neighbours_A": {"Cu": [2.45, 2.46, 2.47, 2.47, 2.47, 2.47, 2.47, 2.47, 2.52, 2.52, 2.59, 2.63]}, "next_atom_beyond_those_A": 3.27, "Voronoi_volume_A3": 11.0, "from_the_nearest_Cu_site_A": 0.01, "Bader_charge_e": -0.09, "moment_muB": -0.0}, "over_the_lowest_form_eV": {"r²SCAN": 0.0}}, {"form": "B", "Ni": {"height_A": 3.17, "neighbours_A": {"Cu": [2.47, 2.47, 2.49, 2.49, 2.49, 2.49, 2.49, 2.5, 2.52, 2.52, 2.61, 2.62]}, "next_atom_beyond_those_A": 3.5, "Voronoi_volume_A3": 11.2, "from_the_nearest_Cu_site_A": 0.02, "Bader_charge_e": -0.09, "moment_muB": 0.0}, "over_the_lowest_form_eV": {"r²SCAN": 0.03}}, {"form": "C", "Ni": {"height_A": 4.32, "neighbours_A": {"Cu": [2.4, 2.47, 2.47, 2.52, 2.52, 2.54, 2.54, 2.54, 2.56, 2.56, 2.66, 2.66]}, "next_atom_beyond_those_A": 3.5, "Voronoi_volume_A3": 11.5, "from_the_nearest_Cu_site_A": 0.01, "Bader_charge_e": -0.08, "moment_muB": 0.0}, "over_the_lowest_form_eV": {"r²SCAN": 0.05}}], "lowest_form_over_the_lowest_state_of_Ni_here_eV": {"r²SCAN": 0.0, "PBEsol": 0.0, "RPBE": 0.0}}, {"defect": "Ni in place of Cu, with one Cu vacancy", "searched": {"PET-MAD": {"starts": 275, "forms": 254, "paths": 253}, "r²SCAN": {"forms": 32, "paths": 15, "further_tops_looked_at": 3}}, "forms": [{"form": "A", "Ni": {"height_A": 4.2, "neighbours_A": {"Cu": [2.46, 2.46, 2.46, 2.47, 2.48, 2.48, 2.48, 2.49, 2.5, 2.53, 2.59, 2.61]}, "next_atom_beyond_those_A": 3.29, "Voronoi_volume_A3": 11.0, "from_the_nearest_Cu_site_A": 0.04, "Bader_charge_e": -0.09, "moment_muB": 0.0}, "emptiest_Cu_site_before_it_was_emptied": {"height_A": 0.6, "neighbours_A": {"Cu": [2.43, 2.43, 2.44, 2.46, 2.47, 2.47, 2.53, 2.53, 2.53, 2.53, 2.74]}, "next_atom_beyond_those_A": 3.39, "Voronoi_volume_A3": 11.6}, "nearest_atom_to_that_site_now_A": 2.33, "Ni_to_that_A": 4.04, "over_the_lowest_form_eV": {"r²SCAN": 0.0}}, {"form": "B", "Ni": {"height_A": 3.15, "neighbours_A": {"Cu": [2.47, 2.48, 2.48, 2.48, 2.5, 2.5, 2.51, 2.51, 2.51, 2.51, 2.56, 2.64]}, "next_atom_beyond_those_A": 3.52, "Voronoi_volume_A3": 11.2, "from_the_nearest_Cu_site_A": 0.02, "Bader_charge_e": -0.09, "moment_muB": 0.0}, "emptiest_Cu_site_before_it_was_emptied": {"height_A": 0.6, "neighbours_A": {"Cu": [2.43, 2.43, 2.44, 2.46, 2.47, 2.47, 2.53, 2.53, 2.53, 2.53, 2.74]}, "next_atom_beyond_those_A": 3.39, "Voronoi_volume_A3": 11.6}, "nearest_atom_to_that_site_now_A": 2.32, "Ni_to_that_A": 4.06, "over_the_lowest_form_eV": {"r²SCAN": 0.03}}, {"form": "C", "Ni": {"height_A": 2.15, "neighbours_A": {"Cu": [2.43, 2.43, 2.44, 2.47, 2.47, 2.49, 2.49, 2.52, 2.52, 2.53, 2.53]}, "next_atom_beyond_those_A": 3.37, "Voronoi_volume_A3": 11.3, "from_the_nearest_Cu_site_A": 0.02, "Bader_charge_e": -0.08, "moment_muB": 0.0}, "emptiest_Cu_site_before_it_was_emptied": {"height_A": 0.6, "neighbours_A": {"Cu": [2.43, 2.43, 2.44, 2.46, 2.47, 2.47, 2.53, 2.53, 2.53, 2.53, 2.74]}, "next_atom_beyond_those_A": 3.39, "Voronoi_volume_A3": 11.6}, "nearest_atom_to_that_site_now_A": 2.33, "Ni_to_that_A": 5.6, "over_the_lowest_form_eV": {"r²SCAN": 0.06}}, {"form": "D", "Ni": {"height_A": 2.15, "neighbours_A": {"Cu": [2.43, 2.44, 2.44, 2.46, 2.46, 2.49, 2.49, 2.5, 2.5, 2.55, 2.55]}, "next_atom_beyond_those_A": 3.37, "Voronoi_volume_A3": 11.3, "from_the_nearest_Cu_site_A": 0.02, "Bader_charge_e": -0.07, "moment_muB": 0.0}, "emptiest_Cu_site_before_it_was_emptied": {"height_A": 2.15, "neighbours_A": {"Cu": [2.44, 2.44, 2.45, 2.49, 2.49, 2.51, 2.51, 2.53, 2.53, 2.53, 2.53]}, "next_atom_beyond_those_A": 3.38, "Voronoi_volume_A3": 11.5}, "nearest_atom_to_that_site_now_A": 2.31, "Ni_to_that_A": 5.05, "over_the_lowest_form_eV": {"r²SCAN": 0.13}}, {"form": "E", "Ni": {"height_A": 0.97, "neighbours_A": {"Cu": [2.38, 2.43, 2.46, 2.5, 2.53, 2.54, 2.6, 2.61, 2.62, 2.62, 2.63]}, "next_atom_beyond_those_A": 3.28, "Voronoi_volume_A3": 12.5, "from_the_nearest_Cu_site_A": 0.07, "Bader_charge_e": -0.06, "moment_muB": 0.0}, "emptiest_Cu_site_before_it_was_emptied": {"height_A": 0.6, "neighbours_A": {"Cu": [2.43, 2.43, 2.44, 2.46, 2.47, 2.47, 2.53, 2.53, 2.53, 2.53, 2.74]}, "next_atom_beyond_those_A": 3.39, "Voronoi_volume_A3": 11.6}, "nearest_atom_to_that_site_now_A": 2.32, "Ni_to_that_A": 2.37, "over_the_lowest_form_eV": {"r²SCAN": 0.14}}, {"form": "F", "Ni": {"height_A": 2.15, "neighbours_A": {"Cu": [2.42, 2.42, 2.43, 2.44, 2.46, 2.47, 2.48, 2.49, 2.51, 2.52]}, "next_atom_beyond_those_A": 3.37, "Voronoi_volume_A3": 12.1, "from_the_nearest_Cu_site_A": 0.02, "Bader_charge_e": -0.07, "moment_muB": 0.0}, "emptiest_Cu_site_before_it_was_emptied": {"height_A": 2.15, "neighbours_A": {"Cu": [2.44, 2.44, 2.45, 2.49, 2.49, 2.51, 2.51, 2.53, 2.53, 2.53, 2.53]}, "next_atom_beyond_those_A": 3.38, "Voronoi_volume_A3": 11.5}, "nearest_atom_to_that_site_now_A": 2.32, "Ni_to_that_A": 2.52, "over_the_lowest_form_eV": {"r²SCAN": 0.17}}, {"form": "G", "Ni": {"height_A": 0.56, "neighbours_A": {"Cu": [2.37, 2.42, 2.45, 2.45, 2.46, 2.48, 2.5, 2.51, 2.54, 2.71]}, "next_atom_beyond_those_A": 3.32, "Voronoi_volume_A3": 12.4, "from_the_nearest_Cu_site_A": 0.09, "Bader_charge_e": -0.07, "moment_muB": 0.0}, "emptiest_Cu_site_before_it_was_emptied": {"height_A": 1.02, "neighbours_A": {"Cu": [2.43, 2.43, 2.44, 2.5, 2.5, 2.53, 2.53, 2.62, 2.62, 2.65, 2.65, 2.68]}, "next_atom_beyond_those_A": 3.46, "Voronoi_volume_A3": 11.6}, "nearest_atom_to_that_site_now_A": 2.27, "Ni_to_that_A": 2.35, "over_the_lowest_form_eV": {"r²SCAN": 0.27}}], "lowest_form_over_the_lowest_state_of_Ni_here_eV": {"r²SCAN": 0.86, "PBEsol": 0.96, "RPBE": 0.74}, "main_hops": [{"hop": 1, "between_forms": ["F", "F"], "atoms_that_move_A": [["Ni", 2.52]], "Ni_at_the_top": {"height_A": 1.99, "neighbours_A": {"Cu": [2.32, 2.34, 2.4, 2.48, 2.49, 2.55, 2.56, 2.62, 2.63]}, "next_atom_beyond_those_A": 3.27, "Voronoi_volume_A3": 13.3, "Bader_charge_e": -0.02, "moment_muB": 0.0}, "top_over_its_two_ends_eV": {"r²SCAN": [0.35, 0.35]}, "top_over_the_lowest_form_eV": {"r²SCAN": 0.52}}, {"hop": 2, "between_forms": ["C", "D"], "atoms_that_move_A": [["Cu", 2.27]], "Cu_at_the_top": {"height_A": 1.44, "neighbours_A": {"Cu": [2.26, 2.37, 2.37]}, "next_atom_beyond_those_A": 2.75, "Voronoi_volume_A3": 14.6, "Bader_charge_e": 0.13, "moment_muB": 0.0}, "top_over_its_two_ends_eV": {"r²SCAN": [0.58, 0.51]}, "top_over_the_lowest_form_eV": {"r²SCAN": 0.64}}, {"hop": 3, "between_forms": ["one that isn't listed", "one that isn't listed"], "atoms_that_move_A": [["Cu", 2.45]], "Cu_at_the_top": {"height_A": 1.14, "neighbours_A": {"Cu": [2.31, 2.35, 2.43, 2.56, 2.58, 2.62], "Ni": [2.32]}, "next_atom_beyond_those_A": 3.0, "Voronoi_volume_A3": 14.0, "Bader_charge_e": 0.07, "moment_muB": -0.0}, "top_over_the_lowest_form_eV": {"r²SCAN": 0.84}}, {"hop": 4, "between_forms": ["one that isn't listed", "one that isn't listed"], "atoms_that_move_A": [["Cu", 2.19]], "Cu_at_the_top": {"height_A": 0.84, "neighbours_A": {"Cu": [2.28, 2.31, 2.5, 2.58, 2.72], "Ni": [2.49]}, "next_atom_beyond_those_A": 2.87, "Voronoi_volume_A3": 14.4, "Bader_charge_e": 0.1, "moment_muB": 0.0}, "top_over_the_lowest_form_eV": {"r²SCAN": 0.85}}, {"hop": 5, "between_forms": ["one that isn't listed", "one that isn't listed"], "atoms_that_move_A": [["Ni", 2.26]], "Ni_at_the_top": {"height_A": 1.47, "neighbours_A": {"Cu": [2.36, 2.36, 2.37, 2.37, 2.61, 2.61, 2.75, 2.75, 2.81]}, "next_atom_beyond_those_A": 3.07, "Voronoi_volume_A3": 14.0, "Bader_charge_e": 0.01, "moment_muB": 0.0}, "top_over_the_lowest_form_eV": {"r²SCAN": 0.85}}, {"hop": 6, "between_forms": ["G", "E"], "atoms_that_move_A": [["Ni", 2.29]], "Ni_at_the_top": {"height_A": 0.24, "neighbours_A": {"Cu": [2.29, 2.31, 2.45, 2.46, 2.54, 2.75, 2.84]}, "next_atom_beyond_those_A": 2.88, "Voronoi_volume_A3": 14.3, "Bader_charge_e": 0.02, "moment_muB": -0.0}, "top_over_its_two_ends_eV": {"r²SCAN": [0.64, 0.77]}, "top_over_the_lowest_form_eV": {"r²SCAN": 0.92}}], "lowest_route_along_[1-10]": {"hops_in_a_repeat": 9, "repeat_A": {"[1-10]": 2.53, "[22-1]": 0.0}, "highest_hop": 2, "migration_barrier_eV": {"r²SCAN": 0.64, "PBEsol": 0.63, "RPBE": 0.55}}, "lowest_route_along_[22-1]": {"hops_in_a_repeat": 28, "repeat_A": {"[1-10]": 2.53, "[22-1]": 10.73}, "highest_hop": 6, "migration_barrier_eV": {"r²SCAN": 0.92, "PBEsol": 0.91, "RPBE": 0.81}}}, {"defect": "Ni as an interstitial, or on a site beside an interstitial Cu atom", "searched": {"PET-MAD": {"starts": 180, "forms": 38, "paths": 399}, "r²SCAN": {"forms": 24, "paths": 11, "further_tops_looked_at": 15}}, "forms": [{"form": "A", "Ni": {"height_A": 4.21, "neighbours_A": {"Cu": [2.46, 2.46, 2.46, 2.47, 2.47, 2.48, 2.5, 2.5, 2.52, 2.52, 2.54, 2.59]}, "next_atom_beyond_those_A": 3.31, "Voronoi_volume_A3": 11.0, "from_the_nearest_Cu_site_A": 0.05, "Bader_charge_e": -0.09, "moment_muB": -0.0}, "Cu_atom_farthest_off_a_site": {"height_A": 0.85, "neighbours_A": {"Cu": [2.19, 2.24, 2.24, 2.35, 2.35, 2.53, 2.53, 2.55, 2.75, 2.76]}, "next_atom_beyond_those_A": 3.04, "Voronoi_volume_A3": 10.7, "from_the_nearest_Cu_site_A": 1.12}, "Ni_to_that_A": 6.38, "host_atoms_well_off_their_sites": 2, "over_the_lowest_form_eV": {"r²SCAN": 0.0}}, {"form": "B", "Ni": {"height_A": 3.21, "neighbours_A": {"Cu": [2.4, 2.47, 2.47, 2.48, 2.48, 2.51, 2.51, 2.52, 2.54, 2.55, 2.57, 2.57]}, "next_atom_beyond_those_A": 3.54, "Voronoi_volume_A3": 11.1, "from_the_nearest_Cu_site_A": 0.14, "Bader_charge_e": -0.09, "moment_muB": 0.0}, "Cu_atom_farthest_off_a_site": {"height_A": 0.86, "neighbours_A": {"Cu": [2.19, 2.24, 2.24, 2.36, 2.36, 2.52, 2.53, 2.55, 2.75, 2.76]}, "next_atom_beyond_those_A": 3.02, "Voronoi_volume_A3": 10.7, "from_the_nearest_Cu_site_A": 1.12}, "Ni_to_that_A": 3.97, "host_atoms_well_off_their_sites": 2, "over_the_lowest_form_eV": {"r²SCAN": 0.02}}, {"form": "C", "Ni": {"height_A": 0.47, "neighbours_A": {"Cu": [2.18, 2.27, 2.27, 2.37, 2.38, 2.51, 2.51, 2.51, 2.61, 2.62]}, "next_atom_beyond_those_A": 2.91, "Voronoi_volume_A3": 10.6, "from_the_nearest_Cu_site_A": 1.08, "Bader_charge_e": -0.14, "moment_muB": 0.0}, "Cu_atom_farthest_off_a_site": {"height_A": 0.89, "neighbours_A": {"Ni": [2.18], "Cu": [2.23, 2.23, 2.36, 2.37, 2.5, 2.51, 2.56]}, "next_atom_beyond_those_A": 2.77, "Voronoi_volume_A3": 10.6, "from_the_nearest_Cu_site_A": 1.13}, "Ni_to_that_A": 2.18, "host_atoms_well_off_their_sites": 1, "over_the_lowest_form_eV": {"r²SCAN": 0.04}}, {"form": "D", "Ni": {"height_A": 1.02, "neighbours_A": {"Cu": [2.47, 2.49, 2.5, 2.51, 2.52, 2.54, 2.54, 2.55, 2.67, 2.67, 2.7, 2.74, 2.74]}, "next_atom_beyond_those_A": 3.55, "Voronoi_volume_A3": 11.9, "from_the_nearest_Cu_site_A": 0.01, "Bader_charge_e": -0.05, "moment_muB": 0.0}, "Cu_atom_farthest_off_a_site": {"height_A": 0.47, "neighbours_A": {"Cu": [2.19, 2.27, 2.27, 2.39, 2.4, 2.5, 2.5, 2.51, 2.66, 2.68, 2.88]}, "next_atom_beyond_those_A": 3.28, "Voronoi_volume_A3": 10.7, "from_the_nearest_Cu_site_A": 1.12}, "Ni_to_that_A": 4.55, "host_atoms_well_off_their_sites": 2, "over_the_lowest_form_eV": {"r²SCAN": 0.09}}], "lowest_form_over_the_lowest_state_of_Ni_here_eV": {"r²SCAN": 1.74, "PBEsol": 1.82, "RPBE": 1.53}, "main_hops": [{"hop": 1, "between_forms": ["C", "C"], "atoms_that_move_A": [["Ni", 2.52], ["Cu", 1.3], ["Cu", 1.3]], "Ni_at_the_top": {"height_A": 0.62, "neighbours_A": {"Cu": [2.15, 2.29, 2.34, 2.34, 2.34, 2.56, 2.56, 2.58, 2.58, 2.78, 2.81]}, "next_atom_beyond_those_A": 3.27, "Voronoi_volume_A3": 10.8, "Bader_charge_e": -0.12, "moment_muB": 0.0}, "top_over_its_two_ends_eV": {"r²SCAN": [0.37, 0.37]}, "top_over_the_lowest_form_eV": {"r²SCAN": 0.41}}, {"hop": 2, "between_forms": ["one that isn't listed", "D"], "atoms_that_move_A": [["Cu", 1.96], ["Cu", 1.82], ["Cu", 1.72], ["Cu", 1.21], ["Cu", 0.99]], "Cu_at_the_top": {"height_A": 1.88, "neighbours_A": {"Cu": [2.16, 2.21, 2.23, 2.33, 2.5, 2.5, 2.55], "Ni": [2.59]}, "next_atom_beyond_those_A": 2.88, "Voronoi_volume_A3": 11.0, "Bader_charge_e": -0.08, "moment_muB": 0.0}, "top_over_the_lowest_form_eV": {"r²SCAN": 0.47}}, {"hop": 3, "between_forms": ["one that isn't listed", "C"], "atoms_that_move_A": [["Cu", 1.95], ["Cu", 1.91], ["Ni", 0.95], ["Cu", 0.93]], "Ni_at_the_top": {"height_A": 0.26, "neighbours_A": {"Cu": [2.39, 2.41, 2.42, 2.44, 2.44, 2.46, 2.49, 2.52, 2.53, 2.62, 2.63, 2.75]}, "next_atom_beyond_those_A": 3.34, "Voronoi_volume_A3": 11.0, "Bader_charge_e": -0.1, "moment_muB": 0.0}, "top_over_the_lowest_form_eV": {"r²SCAN": 0.47}}, {"hop": 4, "between_forms": ["one that isn't listed", "one that isn't listed"], "atoms_that_move_A": [["Cu", 1.94], ["Cu", 1.94], ["Cu", 0.96], ["Cu", 0.96]], "Cu_at_the_top": {"height_A": 1.61, "neighbours_A": {"Cu": [2.21, 2.23, 2.43, 2.52, 2.53, 2.54, 2.59, 2.6, 2.62, 2.82]}, "next_atom_beyond_those_A": 3.16, "Voronoi_volume_A3": 11.9, "Bader_charge_e": -0.01, "moment_muB": 0.0}, "top_over_the_lowest_form_eV": {"r²SCAN": 0.48}}, {"hop": 5, "between_forms": ["D", "C"], "atoms_that_move_A": [["Cu", 2.11], ["Ni", 1.77], ["Cu", 1.26], ["Cu", 1.09]], "Ni_at_the_top": {"height_A": 0.74, "neighbours_A": {"Cu": [2.24, 2.32, 2.4, 2.43, 2.44, 2.46, 2.51, 2.57, 2.59, 2.7, 2.7]}, "next_atom_beyond_those_A": 3.25, "Voronoi_volume_A3": 11.1, "Bader_charge_e": -0.1, "moment_muB": 0.0}, "top_over_its_two_ends_eV": {"r²SCAN": [0.46, 0.5]}, "top_over_the_lowest_form_eV": {"r²SCAN": 0.54}}], "lowest_route_along_[1-10]": {"hops_in_a_repeat": 1, "repeat_A": {"[1-10]": 2.53, "[22-1]": 0.0}, "highest_hop": 1, "migration_barrier_eV": {"r²SCAN": 0.41, "PBEsol": 0.43, "RPBE": 0.37}}, "lowest_route_along_[22-1]": {"hops_in_a_repeat": 20, "repeat_A": {"[1-10]": 2.53, "[22-1]": 10.73}, "highest_hop": 5, "migration_barrier_eV": {"r²SCAN": 0.54, "PBEsol": 0.56, "RPBE": 0.48}}}], "result": {"in the perfect crystal": {"carried_in_r²SCAN_by": "Ni in place of Cu, with one Cu vacancy", "activation_energy_eV": {"r²SCAN": 2.28, "PBEsol": 2.38, "RPBE": 1.98}}, "along [1-10]": {"carried_in_r²SCAN_by": "Ni in place of Cu, with one Cu vacancy", "activation_energy_eV": {"r²SCAN": 1.5, "PBEsol": 1.59, "RPBE": 1.29}}, "along [22-1]": {"carried_in_r²SCAN_by": "Ni in place of Cu, with one Cu vacancy", "activation_energy_eV": {"r²SCAN": 1.78, "PBEsol": 1.87, "RPBE": 1.56}}, "segregation_energy_eV_negative_if_bound": {"r²SCAN": -0.02, "PBEsol": -0.02, "RPBE": -0.02}, "easiest_top_over_the_lowest_state_in_the_perfect_crystal_eV": {"r²SCAN": 1.48, "PBEsol": 1.58, "RPBE": 1.27}, "easiest_direction_less_the_perfect_crystal_eV": {"r²SCAN": -0.78, "PBEsol": -0.79, "RPBE": -0.69}, "agreement": "The methods agree on the sign. In r²SCAN, PBEsol and RPBE the activation energy is lower along the boundary. They span 0.10 eV, or 13% of the largest.", "with_the_segregation_energy_counted": {"about": "That difference plus the segregation energy is the change in the activation energy of the flux of Ni, while it's dilute and in equilibrium with the perfect crystal. A strongly bound one soon fills its sites, and then gains less.", "easiest_direction_less_the_perfect_crystal_eV": {"r²SCAN": -0.8, "PBEsol": -0.81, "RPBE": -0.71}, "agreement": "The methods agree on the sign. In r²SCAN, PBEsol and RPBE that flux has a lower activation energy along the boundary. They span 0.10 eV, or 12% of the largest."}, "log10_rates": {"about": "The common logarithm of (kT/h) exp(−E/kT), per second, with that activation energy as E. The prefactor is assumed, and entropies and correlation are left out, so it may be off by a few powers of ten.", "at_100_C": {"easiest direction": {"r²SCAN": -7.4, "PBEsol": -8.6, "RPBE": -4.5, "spread": 4.1}, "perfect crystal": {"r²SCAN": -17.9, "PBEsol": -19.3, "RPBE": -13.9, "spread": 5.4}}, "at_400_C": {"easiest direction": {"r²SCAN": 1.9, "PBEsol": 1.2, "RPBE": 3.5, "spread": 2.3}, "perfect crystal": {"r²SCAN": -3.9, "PBEsol": -4.7, "RPBE": -1.7, "spread": 3.0}}}}, "structures": {"of": "Ni in place of Cu, with one Cu vacancy, at the boundary, relaxed in r²SCAN", "cell_A": [[10.1135, 0.0, 0.0], [5.0567, 10.727, 0.0], [0.0, 0.0, 22.9923]], "boundary_at_z_A": 11.5, "symbols": "Cu Cu Cu Cu Cu Cu Cu Cu Cu Cu Cu Cu Cu Cu Cu Cu Cu Cu Cu Cu Cu Cu Cu Cu Cu Cu Cu Cu Cu Cu Cu Cu Cu Cu Cu Cu Cu Cu Cu Cu Cu Cu Cu Cu Cu Cu Cu Cu Cu Cu Cu Cu Cu Cu Cu Cu Cu Cu Cu Cu Cu Cu Cu Cu Cu Cu Cu Cu Cu Cu Cu Cu Cu Cu Cu Cu Cu Cu Cu Cu Cu Cu Cu Cu Cu Cu Cu Cu Cu Cu Cu Cu Cu Cu Cu Cu Cu Cu Cu Cu Cu Cu Cu Cu Cu Cu Cu Cu Cu Cu Cu Cu Cu Cu Cu Cu Cu Cu Cu Cu Cu Cu Cu Cu Cu Cu Cu Cu Cu Cu Cu Cu Cu Cu Cu Cu Cu Cu Cu Cu Cu Cu Cu Cu Cu Cu Cu Cu Cu Cu Cu Cu Cu Cu Cu Cu Cu Cu Cu Cu Cu Cu Cu Cu Cu Cu Cu Cu Cu Cu Cu Cu Cu Cu Cu Cu Cu Cu Cu Cu Cu Cu Cu Cu Cu Cu Cu Cu Cu Cu Cu Cu Cu Cu Cu Cu Cu Cu Cu Cu Cu Cu Cu Cu Cu Cu Cu Cu Cu Cu Cu Cu Cu Cu Ni", "lowest_form_A": [[0.63, 7.99, 0.04], [0.63, 4.64, 0.6], [0.63, 0.58, 1.02], [1.9, 6.6, 1.58], [0.63, 1.24, 21.41], [1.9, 5.94, 21.98], [1.9, 10.0, 22.39], [1.9, 2.62, 22.96], [3.16, 7.99, 0.04], [3.16, 4.64, 0.6], [3.16, 0.58, 1.02], [4.42, 6.6, 1.58], [3.16, 1.24, 21.41], [4.42, 5.94, 21.98], [4.42, 10.0, 22.39], [4.42, 2.62, 22.96], [5.69, 7.99, 0.04], [5.69, 4.64, 0.6], [5.69, 0.58, 1.02], [6.95, 6.6, 1.58], [5.69, 1.24, 21.41], [6.95, 5.94, 21.98], [6.95, 10.0, 22.39], [6.95, 2.62, 22.96], [8.22, 7.99, 0.04], [8.22, 4.64, 0.6], [8.22, 0.58, 1.02], [9.48, 6.6, 1.58], [8.22, 1.24, 21.41], [9.48, 5.94, 21.98], [9.48, 10.0, 22.39], [9.48, 2.62, 22.96], [1.9, 9.21, 2.02], [0.63, 2.74, 2.14], [0.63, 5.03, 3.03], [1.9, 0.83, 3.17], [0.63, 7.46, 3.58], [1.9, 3.25, 4.22], [0.63, 9.75, 4.31], [1.9, 5.71, 5.05], [0.64, 1.41, 5.26], [1.9, 8.02, 5.75], [0.64, 3.92, 6.25], [1.9, 10.34, 6.45], [0.64, 6.29, 7.2], [0.64, 8.6, 7.92], [1.89, 4.47, 8.35], [0.64, 0.31, 8.51], [0.64, 2.52, 9.41], [1.9, 6.84, 9.49], [1.9, 9.47, 9.89], [0.64, 4.7, 10.51], [0.64, 8.11, 11.46], [1.88, 2.61, 11.56], [1.9, 6.09, 12.08], [1.91, 10.14, 12.51], [0.64, 4.1, 13.05], [0.64, 1.52, 13.57], [1.9, 7.98, 13.64], [1.9, 5.68, 14.5], [0.64, 9.89, 14.64], [1.9, 3.26, 15.07], [0.64, 7.46, 15.71], [1.9, 0.96, 15.81], [0.64, 4.99, 16.53], [1.9, 9.32, 16.73], [0.63, 2.68, 17.24], [1.9, 6.77, 17.73], [0.63, 0.37, 17.95], [1.9, 4.4, 18.68], [0.63, 8.63, 18.76], [1.9, 2.1, 19.41], [0.63, 6.2, 19.83], [1.9, 10.4, 19.96], [1.9, 8.11, 20.84], [0.63, 3.85, 20.97], [4.42, 9.21, 2.02], [3.16, 2.74, 2.15], [3.16, 5.03, 3.03], [4.42, 0.83, 3.17], [3.16, 7.46, 3.58], [4.42, 3.25, 4.23], [3.16, 9.75, 4.31], [4.42, 5.72, 5.06], [3.15, 1.4, 5.27], [4.43, 8.03, 5.76], [3.15, 3.92, 6.26], [4.43, 10.34, 6.46], [3.16, 6.3, 7.2], [4.41, 2.09, 7.28], [3.17, 8.6, 7.92], [4.42, 4.5, 8.35], [3.15, 0.32, 8.46], [3.14, 2.59, 9.36], [4.43, 6.85, 9.49], [4.44, 9.49, 9.92], [3.16, 4.74, 10.49], [3.18, 0.69, 10.86], [3.17, 8.11, 11.46], [4.42, 2.7, 11.54], [4.42, 6.08, 12.08], [4.47, 10.21, 12.45], [3.16, 4.11, 13.05], [3.16, 1.5, 13.51], [4.43, 8.01, 13.62], [4.43, 5.7, 14.5], [3.17, 9.9, 14.64], [4.43, 3.26, 15.06], [3.17, 7.46, 15.7], [4.43, 0.97, 15.8], [3.17, 5.0, 16.52], [4.43, 9.32, 16.73], [3.16, 2.68, 17.24], [4.43, 6.77, 17.73], [3.16, 0.37, 17.95], [4.43, 4.4, 18.67], [3.16, 8.63, 18.76], [4.43, 2.11, 19.41], [3.16, 6.2, 19.83], [4.42, 10.4, 19.96], [4.42, 8.11, 20.84], [3.16, 3.85, 20.97], [6.95, 9.21, 2.02], [5.69, 2.74, 2.15], [5.69, 5.03, 3.03], [6.95, 0.83, 3.17], [5.69, 7.46, 3.59], [6.95, 3.25, 4.23], [5.69, 9.75, 4.32], [6.96, 5.72, 5.06], [5.69, 1.4, 5.26], [6.95, 8.03, 5.76], [5.69, 3.94, 6.26], [6.95, 10.36, 6.47], [5.69, 6.31, 7.2], [6.96, 2.09, 7.28], [5.69, 8.61, 7.94], [6.96, 4.51, 8.35], [5.69, 0.31, 8.46], [5.69, 2.6, 9.35], [6.96, 6.86, 9.49], [6.95, 9.49, 9.92], [5.69, 4.75, 10.49], [5.7, 0.69, 10.88], [5.69, 8.11, 11.45], [6.96, 2.7, 11.54], [6.96, 6.09, 12.08], [6.92, 10.21, 12.45], [5.69, 4.12, 13.06], [5.69, 1.51, 13.51], [6.96, 8.01, 13.62], [6.96, 5.7, 14.5], [5.69, 9.91, 14.63], [6.96, 3.26, 15.06], [5.69, 7.47, 15.7], [6.95, 0.97, 15.8], [5.69, 5.0, 16.52], [6.95, 9.32, 16.73], [5.69, 2.68, 17.23], [6.95, 6.78, 17.73], [5.69, 0.37, 17.94], [6.95, 4.4, 18.67], [5.69, 8.63, 18.76], [6.95, 2.11, 19.41], [5.69, 6.2, 19.83], [6.95, 10.4, 19.96], [6.95, 8.11, 20.84], [5.69, 3.85, 20.97], [9.48, 9.21, 2.02], [8.22, 2.74, 2.15], [8.22, 5.03, 3.03], [9.48, 0.83, 3.17], [8.22, 7.46, 3.58], [9.48, 3.25, 4.22], [8.22, 9.75, 4.32], [9.48, 5.71, 5.05], [8.22, 1.4, 5.26], [9.48, 8.02, 5.75], [8.23, 3.93, 6.26], [9.48, 10.34, 6.45], [8.23, 6.3, 7.2], [9.51, 2.08, 7.3], [8.22, 8.6, 7.92], [9.5, 4.49, 8.36], [8.23, 0.31, 8.46], [8.24, 2.59, 9.36], [9.49, 6.84, 9.49], [9.49, 9.47, 9.89], [8.23, 4.74, 10.49], [8.22, 0.69, 10.86], [8.22, 8.12, 11.46], [9.51, 2.62, 11.56], [9.49, 6.09, 12.08], [9.48, 10.14, 12.51], [8.23, 4.11, 13.06], [8.23, 1.5, 13.51], [9.49, 7.98, 13.63], [9.49, 5.68, 14.5], [8.21, 9.9, 14.64], [9.48, 3.26, 15.07], [8.22, 7.46, 15.7], [9.48, 0.96, 15.81], [8.22, 5.0, 16.53], [9.48, 9.32, 16.73], [8.22, 2.68, 17.24], [9.48, 6.77, 17.74], [8.22, 0.37, 17.95], [9.48, 4.4, 18.68], [8.22, 8.63, 18.76], [9.48, 2.1, 19.41], [8.22, 6.2, 19.83], [9.48, 10.4, 19.96], [9.48, 8.11, 20.84], [8.22, 3.85, 20.97], [1.89, 2.08, 7.3]], "top_of_the_easiest_route_A": [[0.63, 7.99, 0.04], [0.63, 4.64, 0.6], [0.63, 0.58, 1.02], [1.9, 6.6, 1.58], [0.63, 1.24, 21.41], [1.9, 5.94, 21.98], [1.9, 10.0, 22.39], [1.9, 2.62, 22.96], [3.16, 7.99, 0.04], [3.16, 4.64, 0.6], [3.16, 0.58, 1.02], [4.42, 6.6, 1.58], [3.16, 1.24, 21.41], [4.42, 5.94, 21.98], [4.42, 10.0, 22.39], [4.42, 2.62, 22.96], [5.69, 7.99, 0.04], [5.69, 4.64, 0.6], [5.69, 0.58, 1.02], [6.95, 6.6, 1.58], [5.69, 1.24, 21.41], [6.95, 5.94, 21.98], [6.95, 10.0, 22.39], [6.95, 2.62, 22.96], [8.22, 7.99, 0.04], [8.22, 4.64, 0.6], [8.22, 0.58, 1.02], [9.48, 6.6, 1.58], [8.22, 1.24, 21.41], [9.48, 5.94, 21.98], [9.48, 10.0, 22.39], [9.48, 2.62, 22.96], [1.9, 9.2, 2.01], [0.63, 2.74, 2.14], [0.63, 5.02, 3.02], [1.89, 0.84, 3.17], [0.63, 7.44, 3.58], [1.9, 3.25, 4.23], [0.63, 9.73, 4.28], [1.9, 5.68, 5.05], [0.63, 1.4, 5.29], [1.9, 7.98, 5.75], [0.64, 3.9, 6.27], [1.94, 10.29, 6.37], [0.64, 6.24, 7.2], [1.91, 2.09, 7.33], [0.64, 8.51, 7.92], [1.91, 4.47, 8.37], [0.64, 0.32, 8.47], [1.91, 6.86, 9.5], [3.16, 8.12, 11.44], [0.64, 4.76, 10.49], [0.64, 0.71, 10.88], [0.64, 8.12, 11.44], [1.9, 2.72, 11.53], [1.91, 6.1, 12.08], [1.86, 10.22, 12.45], [0.64, 4.14, 13.07], [0.64, 1.52, 13.51], [1.9, 8.02, 13.61], [1.9, 5.72, 14.51], [0.64, 9.92, 14.64], [1.9, 3.28, 15.07], [0.64, 7.5, 15.7], [1.9, 0.97, 15.8], [0.64, 5.01, 16.53], [1.9, 9.34, 16.74], [0.64, 2.69, 17.24], [1.9, 6.78, 17.73], [0.63, 0.38, 17.95], [1.9, 4.41, 18.68], [0.63, 8.63, 18.76], [1.9, 2.11, 19.42], [0.63, 6.2, 19.83], [1.9, 10.4, 19.96], [1.9, 8.11, 20.84], [0.63, 3.85, 20.98], [4.43, 9.21, 2.01], [3.16, 2.74, 2.15], [3.16, 5.02, 3.02], [4.42, 0.83, 3.18], [3.16, 7.44, 3.58], [4.43, 3.25, 4.22], [3.18, 9.74, 4.28], [4.43, 5.71, 5.05], [3.16, 1.41, 5.28], [4.43, 8.02, 5.76], [3.18, 3.92, 6.27], [4.44, 10.33, 6.46], [3.16, 6.29, 7.21], [4.46, 2.09, 7.35], [3.16, 8.6, 7.93], [4.46, 4.48, 8.36], [3.19, 0.31, 8.45], [3.24, 2.6, 9.4], [4.44, 6.83, 9.5], [3.18, 4.75, 10.49], [3.18, 0.72, 10.87], [4.42, 9.49, 9.9], [4.41, 2.67, 11.67], [4.45, 6.08, 12.05], [4.42, 10.16, 12.5], [3.15, 4.15, 13.09], [3.16, 1.51, 13.54], [4.43, 7.98, 13.61], [4.43, 5.71, 14.5], [3.16, 9.91, 14.64], [4.43, 3.28, 15.08], [3.16, 7.49, 15.7], [4.42, 0.98, 15.82], [3.16, 5.01, 16.53], [4.43, 9.33, 16.74], [3.16, 2.69, 17.24], [4.43, 6.78, 17.73], [3.16, 0.38, 17.95], [4.43, 4.41, 18.68], [3.16, 8.63, 18.76], [4.42, 2.11, 19.42], [3.16, 6.2, 19.83], [4.42, 10.4, 19.96], [4.42, 8.11, 20.84], [3.16, 3.85, 20.98], [6.95, 9.21, 2.01], [5.69, 2.74, 2.15], [5.69, 5.03, 3.03], [6.95, 0.83, 3.18], [5.69, 7.46, 3.59], [6.95, 3.25, 4.22], [5.69, 9.75, 4.32], [6.96, 5.71, 5.05], [5.69, 1.39, 5.29], [6.96, 8.02, 5.76], [5.69, 3.93, 6.25], [6.95, 10.34, 6.46], [5.7, 6.3, 7.2], [6.92, 2.09, 7.35], [5.7, 8.59, 7.93], [6.94, 4.48, 8.36], [6.93, -1.18, 9.91], [5.7, 1.5, 10.06], [6.95, 6.83, 9.5], [6.97, 9.49, 9.9], [5.7, 4.53, 10.49], [5.69, 0.15, 8.24], [5.7, 8.12, 11.45], [6.98, 2.67, 11.67], [6.94, 6.08, 12.05], [6.97, 10.16, 12.5], [5.7, 4.14, 13.09], [5.7, 1.54, 13.59], [6.96, 7.98, 13.61], [6.96, 5.71, 14.5], [5.69, 9.89, 14.64], [6.97, 3.28, 15.08], [5.69, 7.48, 15.7], [6.96, 0.98, 15.82], [5.69, 5.01, 16.53], [6.96, 9.33, 16.73], [5.69, 2.69, 17.25], [6.96, 6.78, 17.73], [5.69, 0.38, 17.95], [6.96, 4.41, 18.68], [5.69, 8.63, 18.76], [6.96, 2.11, 19.42], [5.69, 6.2, 19.83], [6.95, 10.4, 19.96], [6.95, 8.11, 20.84], [5.69, 3.85, 20.98], [9.48, 9.2, 2.01], [8.22, 2.74, 2.14], [8.22, 5.02, 3.02], [9.48, 0.84, 3.18], [8.22, 7.44, 3.58], [9.48, 3.24, 4.23], [8.2, 9.74, 4.28], [9.48, 5.68, 5.05], [8.22, 1.41, 5.28], [9.49, 7.98, 5.75], [8.21, 3.92, 6.27], [9.44, 10.29, 6.36], [8.23, 6.29, 7.21], [9.47, 2.09, 7.33], [8.23, 8.6, 7.93], [9.48, 4.47, 8.37], [8.19, 0.31, 8.45], [8.15, 2.6, 9.4], [9.48, 6.85, 9.5], [9.52, 9.54, 9.91], [8.22, 4.75, 10.5], [8.21, 0.72, 10.87], [8.23, 8.12, 11.44], [9.49, 2.72, 11.53], [9.48, 6.1, 12.08], [9.53, 10.22, 12.45], [8.24, 4.15, 13.09], [8.23, 1.51, 13.54], [9.49, 8.03, 13.61], [9.5, 5.72, 14.51], [8.23, 9.91, 14.64], [9.49, 3.28, 15.07], [8.23, 7.49, 15.7], [9.49, 0.97, 15.8], [8.22, 5.01, 16.53], [9.48, 9.34, 16.74], [8.22, 2.69, 17.24], [9.49, 6.78, 17.73], [8.22, 0.38, 17.95], [9.48, 4.41, 18.68], [8.22, 8.63, 18.76], [9.48, 2.11, 19.42], [8.22, 6.2, 19.83], [9.48, 10.4, 19.96], [9.48, 8.11, 20.84], [8.22, 3.85, 20.98], [0.64, 2.6, 9.37]]}, "run_times": ["search for forms and paths on the learned potential PET-MAD, 21 runs (107 to 217 atoms): 2 to 5,309 s each on 8 vCPUs (AMD EPYC, AMD EPYC 9755).", "search for forms and paths on the learned potential PET-MAD, 2 runs (215 to 217 atoms): 3,137 to 8,934 s each on 16 vCPUs (AMD EPYC 9755).", "force constants on the learned potential PET-MAD, from which DFT's optimiser starts, 63 runs (215 to 217 atoms): 70 to 294 s each on 8 vCPUs (AMD EPYC 9755).", "r²SCAN relaxations of forms, paths and saddles in the DFT code, 68 runs (215 to 217 atoms): 22 to 199 s each on one H100.", "r²SCAN single point, with a search for lower electronic states, in the DFT code, 26 runs (215 to 217 atoms): 53 to 75 s each on one H100.", "PBEsol stresses of the perfect crystal, for its lattice, in the DFT code (1 atoms): 4 s on 16 vCPUs (AMD EPYC).", "PBEsol single point, with a search for lower electronic states, in the DFT code, 10 runs (215 to 217 atoms): 35 to 58 s each on one H100.", "RPBE stresses of the perfect crystal, for its lattice, in the DFT code (1 atoms): 5 s on 16 vCPUs (AMD EPYC).", "RPBE single point, with a search for lower electronic states, in the DFT code, 10 runs (215 to 217 atoms): 38 to 50 s each on one H100.", "PBEsol single point, with a search for lower electronic states, in the DFT code, 5 runs (107 to 216 atoms): 20 to 32 s each on one H200.", "RPBE single point, with a search for lower electronic states, in the DFT code, 5 runs (107 to 216 atoms): 22 to 31 s each on one H200.", "r²SCAN relaxations of forms, paths and saddles in the DFT code, 8 runs (107 to 108 atoms): 525 to 1,811 s each on 8 vCPUs (AMD EPYC, Intel Xeon).", "r²SCAN single point, with a search for lower electronic states, in the DFT code, 5 runs (107 to 108 atoms): 26 to 34 s each on one H200.", "r²SCAN single point, with a search for lower electronic states, in the DFT code (108 atoms): 338 s on 16 vCPUs (AMD EPYC).", "PBEsol single point, with a search for lower electronic states, in the DFT code (108 atoms): 311 s on 8 vCPUs (AMD EPYC).", "RPBE single point, with a search for lower electronic states, in the DFT code (108 atoms): 339 s on 8 vCPUs (AMD EPYC)."]}